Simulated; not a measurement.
{"formula": "Ag8SnSe6", "space_group": "Pmn2_1", "property": "relaxed structure and ground state", "method": {"name": "r²SCAN+rVV10", "program": "dft", "spin_orbit_shift_from": {"band gap": "r²SCAN+rVV10+SOC", "formation energy": "r²SCAN+rVV10+SOC"}, "in_general": "The crystal is relaxed with density functional theory in a plane-wave PAW code, using r²SCAN+rVV10, with spin. That is r²SCAN, a meta-GGA functional, with the nonlocal rVV10 term for dispersion forces. DFT starts from a learned potential's guess (PET-MAD or PET-OMat) where that lies near the starting structure, and from the starting structure too where the guess goes far. A few collinear magnetic orders are tried wherever a moment survives, and the relaxation keeps the starting symmetry unless such an order lowers it. All this is at 0 K, for perfectly ordered crystals, without zero-point energy, spin–orbit coupling or a Hubbard U."}, "values": {"volume_Å3_per_atom": 22.57, "density_g_per_cm3": 7.14, "formation_energy_eV_per_atom": -0.191, "cohesive_energy_eV_per_atom": 3.19, "band_gap_eV": 0.36, "least_direct_gap_eV": 0.4, "formation_energy_with_spin_orbit_eV_per_atom": -0.188, "band_gap_with_spin_orbit_eV": 0.32, "magnetic_order": "none"}, "structure": {"cell": {"a": 7.978, "b": 7.766, "c": 10.927}, "sites": [["Ag", "2a", 0, 0.1255, 0], ["Ag", "2a", 0, 0.2177, 0.427], ["Ag", "4b", 0.2068, 0.6669, 0.0972], ["Ag", "4b", 0.2103, 0.6074, 0.8198], ["Ag", "4b", 0.1918, 0.0412, 0.2213], ["Sn", "2a", 0, 0.7488, 0.4717], ["Se", "2a", 0, 0.3242, 0.197], ["Se", "2a", 0, 0.4943, 0.615], ["Se", "2a", 0, 0.797, 0.9454], ["Se", "2a", 0, 1.0058, 0.6108], ["Se", "4b", 0.2391, 0.2511, 0.8432]], "relaxed_in": "r²SCAN+rVV10", "starting_structure": "a measured one from the Crystallography Open Database", "before_relaxation": {"space_group": "Pmn2_1", "cell": {"a": 7.917, "b": 7.822, "c": 11.045}, "sites": [["Ag", "2a", 0, 0.1106, 0], ["Ag", "2a", 0, 0.2229, 0.4368], ["Ag", "4b", 0.1839, 0.6562, 0.1106], ["Ag", "4b", 0.2044, 0.6023, 0.8099], ["Ag", "4b", 0.2058, 0.0287, 0.2284], ["Sn", "2a", 0, 0.7501, 0.4726], ["Se", "2a", 0, 0.303, 0.1999], ["Se", "2a", 0, 0.497, 0.6628], ["Se", "2a", 0, 0.784, 0.9569], ["Se", "2a", 0, 0.992, 0.6109], ["Se", "4b", 0.2387, 0.2485, 0.8506]]}}, "measured": ["The calculation began from the structure of COD 1509989 (Gulay et al., Journal of Alloys and Compounds, 2002, doi:10.1016/S0925-8388(01)01970-3)."], "notes_on_the_results": {"notes": ["Relaxed Ag₈SnSe₆: space group Pmn2_1, 30 atoms in the primitive cell, 22.57 Å³ per atom, 7.14 g/cm³", "Neighbours: Ag1 has 4 Se (1 at 2.62, 1 at 2.65 and 2 at 2.74 Å) and 2 Ag at 2.94 Å [AgSe₄, with angles of 88, 102, 107 and 139°]. Ag2 has 3 Se (1 at 2.60, 1 at 2.65 and 1 at 2.97 Å) and 6 Ag (2 at 2.93, 2 at 3.05 and 2 at 3.12 Å). Ag3 has 5 Se (3 at 2.55 to 2.80 and 2 at 3.32 to 3.46 Å) and 5 Ag at 3.07 to 3.30 Å. Ag4 has 4 Se at 2.62 to 2.93 Å and 5 Ag at 2.93 to 3.36 Å. Ag5 has 3 Se (2 at 2.69 and 1 at 2.76 Å) and 5 Ag at 2.94 to 3.21 Å. Sn has 4 Se (3 at 2.51 and 1 at 2.52 Å) [SnSe₄ tetrahedron, angles 104 to 112°]. Se1 has 8 Ag (6 at 2.65 to 2.73 and 2 at 3.32 Å). Se2 has 1 Sn at 2.52 Å and 5 Ag (2 at 2.66, 2 at 2.93 and 1 at 2.97 Å). Se3 has 5 Ag (2 at 2.55 and 3 at 2.62 Å). Se4 has 1 Sn at 2.51 Å and 5 Ag (1 at 2.60, 2 at 2.76 and 2 at 3.46 Å). Se5 has 1 Sn at 2.51 Å and 4 Ag at 2.69 to 2.80 Å. The shortest Ag–Sn distance is 3.67 Å.", "DFT ends in this structure both from the starting structure and from a learned potential's guess.", "Formation energy: −0.191 eV per atom, from fcc Ag (space group Fm-3m), grey Sn (space group Fd-3m) and trigonal Se (space group P3_121).", "Magnetism: no moments survive from a start with parallel spins.", "Band gap (r²SCAN+rVV10): 0.36 eV, indirect, from a point near k = (0.2, 0.14, 0) to Γ. At their nearest, the two edges' k-points lie 0.20 Å⁻¹ apart. The least direct gap is 0.40 eV, at Γ. Here k is in the reciprocal axes of the conventional cell.", "Band gap in r²SCAN+rVV10, with spin–orbit coupling: 0.32 eV, against 0.36 eV without it. With it the least direct gap is 0.38 eV.", "In r²SCAN+rVV10 the coupling raises the formation energy by 0.003 eV per atom, to −0.188."]}, "run_times": {"this_calculation": ["The learned potential PET-MAD, first guess at the structure, which DFT may not use (30 atoms): 13 s on 4 vCPUs (AMD EPYC).", "r²SCAN+rVV10 single point, 6 runs (30 atoms): from 25 s to 46 s (both of those: 64 k-points) on 16 vCPUs, summing to 3.3 min.", "r²SCAN+rVV10 single point, 2 runs (30 atoms, 24 k-points): 41 s (light settings) and 47 s on 4 vCPUs (AMD EPYC).", "r²SCAN+rVV10 relaxation, 2 runs (30 atoms): 81 s (24 k-points, 7 steps) and 91 s (36 k-points, 6 steps) on 16 vCPUs.", "r²SCAN+rVV10 single point with band energies, 2 runs (30 atoms, 36 k-points): 27 s (bands at 14 k-points) and 56 s (bands at 73 k-points) on 16 vCPUs (AMD EPYC).", "r²SCAN+rVV10+SOC single point with band energies (30 atoms, 24 k-points, bands at 15 k-points): 93 s on 16 vCPUs (AMD EPYC).", "Together these used 2.5 vCPU-hours."]}}